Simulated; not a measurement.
{"formula": "Ga2AlTe3", "space_group": "C2/m", "property": "spin–orbit splittings at the band edges", "method": {"name": "r²SCAN with spin–orbit coupling", "program": "dft", "known_error": "In our tests on 11 semiconductors with no atom heavier than tellurium, r²SCAN's split-off energies were typically 5% under the measured ones (in Carrier and Wei, arXiv:cond-mat/0403409), while its gaps are usually too narrow, and its spin splittings have had only one test against measurement (Sakano et al., arXiv:1205.3005)."}, "notes": ["The bands, and so the gap, were made self-consistent with spin–orbit coupling, with no atom moved.", "The crystal has an inversion, which with time reversal keeps every level twofold, so no band's spins are split.", "Coordinates of k are in the reciprocal axes of the conventional cell.", "The remaining notes are on the crystal's structure and ground state.", "The gap in r²SCAN+rVV10 is typically 20 to 30% too narrow, by our tests."], "values": {"r²SCAN_gap_without_the_coupling_eV": 1.56, "r²SCAN_gap_with_the_coupling_eV": 1.52, "valence_top_at": "near k = (0.79, 0, 0.01)", "conduction_bottom_at": "near k = (0.67, 0, 0.23)", "valence_spin_splitting_meV": 0, "valence_spin_splitting_coefficient_α_eV_Å": 0, "conduction_spin_splitting_meV": 0, "conduction_spin_splitting_coefficient_α_eV_Å": 0}, "structure": {"cell": {"a": 17.776, "b": 4.091, "c": 10.638, "beta": 106.62}, "sites": [["Ga", "4i", 0.0625, 0, 0.0847], ["Ga", "4i", 0.3576, 0, 0.5861], ["Al", "4i", 0.2568, 0, 0.7044], ["Te", "4i", 0.0433, 0, 0.3246], ["Te", "4i", 0.342, 0, 0.3282], ["Te", "4i", 0.3471, 0, 0.9498]], "relaxed_in": "r²SCAN+rVV10", "starting_structure": "a calculated one, made by putting other elements into a structure from the Materials Project or the Crystallography Open Database and relaxing it with the learned potential PET-OMat"}, "ground_state": {"method": "r²SCAN+rVV10", "program": "dft", "energy_above_hull_meV_per_atom": 0, "magnetic_order": "none"}, "notes_on_the_results": {"notes": ["Without the coupling, neither edge is a threefold level that lies clear of the other bands, so no split-off energy is given."]}, "run_times": {"this_property": ["r²SCAN single point, 2 runs (12 atoms): 8 s (36 k-points) and 17 s (120 k-points) on 4 vCPUs (AMD EPYC).", "r²SCAN single point with band energies, 3 runs (12 atoms, 36 k-points): from 9 s (bands at 64 k-points) to 10 s (bands at 48 k-points) on 16 vCPUs (AMD EPYC), summing to 28 s.", "r²SCAN single point with band energies, 2 runs (12 atoms, 36 k-points, bands at 11 k-points): 11 to 12 s each on 4 vCPUs (AMD EPYC).", "r²SCAN+SOC single point with band energies (12 atoms, 36 k-points, with a search for the band edges over many further k-points): 17 s on 16 vCPUs (AMD EPYC).", "Together these used 15 vCPU-minutes."]}}